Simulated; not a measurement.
{"material": "amorphous Al₀.₉Mg₀.₁O₁.₄₅ on GaN", "family": "amorphous insulators on GaN and silicon carbide", "design": {"channel": "GaN", "host": "Al", "guest": "Mg", "share": 0.1, "nitrogen": 0}, "what": "one cell of amorphous Al₀.₉Mg₀.₁O₁.₄₅", "formula": "Al46Mg5O74", "method": "Quenched from the melt with the learned potential PET-MAD, which also gave the vibrations, and relaxed with its cell in r²SCAN (our DFT code). The gap with vibrations is from one snapshot, so its difference from the gap at rest is noisy. A gap is at Γ. It passes over one filled level for every 20 anions, and up to as many empty ones that are spread over fewer than ten atoms. Our DFT code is version 0.2.0, and VASP is version 6.6.1, in our patched build r10. PET-MAD gives forces in two ways, as the gradient of its energy and by a quicker direct prediction, which needn't agree with it. This cell was quenched with the gradient, and the glasses in the method's own check against measurements with the direct forces. The optical permittivity is from r²SCAN in VASP.", "check_against_measurements": {"summary": "Barriers for holes were compared with 18 photoemission values from three groups, mostly of simple oxides on GaN. A change of insulator within one group's values was 0.63 eV off, against 1.03 eV for predicting no change, but among the metal oxides alone it was hardly better than predicting no change. Barriers for electrons failed the same check (1.6 eV off, no better than no change), and oxynitrides, the interface's own dipole and the other properties are unchecked.", "properties": {"barrier for holes": {"bar": "missed, with an error in a change of 0.63 eV, where 0.5 was allowed and predicting no change gives 1.03", "least_change_taken_as_resolved": "0.65 eV"}}, "failed": {"barrier for electrons": "an error in a change of 1.63 eV, against a bar of 0.50 and 1.60 for predicting no change"}}, "known_limit": "Against 12 measured cases on GaN and SiC, ten of this method's conduction edges were within about 0.8 eV, as often high as low. MgO's was about 3 eV too low, and that of an oxide of Al and Ti 1.5 eV too high. So a change in the barrier for electrons between insulators was no better than predicting none.", "caveats": ["By our own rule, a cell is partly crystallised if its cations' strongest Bragg peak is over half a perfect crystal's. Glassy ones have 0.15 to 0.4 of it, and some lie between.", "The hybrid's gaps of these glasses can miss those of real films by about 2 eV either way. Silica's is 9.9 eV against a measured 8.9 (Afanas'ev and Stesmans, 2000), and MgO's barriers on GaN are 2.3 eV for holes and 0.1 for electrons, against a measured 1.2 and 2.8 (Supardan and colleagues, 2019)."], "quench_ps": 13.8, "partly_crystallised": false, "density_g_cm3": 2.977, "optical_permittivity_zz": 2.71, "gap_ev": {"r2scan": 4.271, "hse06": 5.355, "dielectric_dependent_pbe0": 7.286, "dielectric_dependent_pbe0_with_vibrations": 6.952}, "cations": {"Al": {"anions_around": 4.37, "median_bond_angstrom": 1.801}, "Mg": {"anions_around": 5.0, "median_bond_angstrom": 2.043}}, "largest_force_left_ev_angstrom": 0.039, "structure_from_learned_potential": {"lattice_angstrom": [[11.259, 0.0, 0.0], [0.0, 11.259, 0.0], [0.0, 0.0, 11.259]], "sites_fractional": [["Al", 0.5252, 0.7785, 0.1592], ["O", 0.3423, 0.4614, 0.733], ["O", 0.1706, 0.2784, 0.7174], ["O", 0.4324, 0.8404, 0.5825], ["Al", 0.4101, 0.6867, 0.9722], ["O", 0.0261, 0.8056, 0.4811], ["O", 0.8195, 0.5733, 0.6311], ["Al", 0.4362, 0.5908, 0.7442], ["Mg", 0.967, 0.5533, 0.7288], ["Mg", 0.7842, 0.5278, 0.2476], ["Al", 0.835, 0.7961, 0.8532], ["O", 0.947, 0.7381, 0.7606], ["O", 0.8338, 0.348, 0.9993], ["Al", 0.1373, 0.269, 0.5384], ["O", 0.5559, 0.7414, 0.0113], ["Al", 0.488, 0.0124, 0.3392], ["O", 0.4107, 0.7395, 0.8193], ["O", 0.5933, 0.1181, 0.2841], ["O", 0.8789, 0.6638, 0.2024], ["O", 0.0449, 0.8168, 0.0912], ["O", 0.9402, 0.5224, 0.3995], ["Al", 0.257, 0.9233, 0.2613], ["O", 0.3364, 0.0605, 0.278], ["Al", 0.7954, 0.0366, 0.9909], ["O", 0.7196, 0.9311, 0.0842], ["Al", 0.7905, 0.7936, 0.1511], ["O", 0.5211, 0.6817, 0.4345], ["O", 0.0352, 0.9596, 0.6642], ["Al", 0.1745, 0.5528, 0.9429], ["O", 0.3908, 0.2314, 0.6319], ["Al", 0.705, 0.6072, 0.7272], ["Al", 0.8748, 0.1533, 0.5108], ["O", 0.6592, 0.7499, 0.2377], ["Al", 0.8088, 0.2769, 0.1385], ["Al", 0.3329, 0.0897, 0.5941], ["O", 0.4489, 0.4501, 0.4885], ["Al", 0.3233, 0.3075, 0.7506], ["Al", 0.3023, 0.3832, 0.1396], ["O", 0.6789, 0.2899, 0.7604], ["O", 0.3945, 0.6859, 0.1526], ["Al", 0.6846, 0.1388, 0.7319], ["Al", 0.8277, 0.5905, 0.4801], ["Al", 0.0197, 0.6668, 0.1438], ["O", 0.3322, 0.6531, 0.6278], ["O", 0.1246, 0.2686, 0.3701], ["Al", 0.0474, 0.7705, 0.6418], ["O", 0.2366, 0.1216, 0.9707], ["Al", 0.6446, 0.7696, 0.3911], ["O", 0.609, 0.2662, 0.4824], ["Al", 0.6059, 0.4154, 0.1128], ["O", 0.2731, 0.2345, 0.1657], ["O", 0.6789, 0.1046, 0.8913], ["O", 0.9835, 0.2566, 0.5512], ["O", 0.9113, 0.0108, 0.4593], ["Mg", 0.9666, 0.3432, 0.3683], ["O", 0.7253, 0.5272, 0.8601], ["Al", 0.0397, 0.2938, 0.807], ["O", 0.1995, 0.1156, 0.5191], ["Al", 0.3748, 0.728, 0.4791], ["O", 0.6907, 0.3457, 0.2259], ["O", 0.2836, 0.6116, 0.416], ["O", 0.2729, 0.9251, 0.1039], ["Al", 0.8943, 0.8647, 0.4112], ["O", 0.1313, 0.6698, 0.2501], ["Al", 0.9237, 0.0342, 0.745], ["O", 0.3052, 0.9901, 0.7119], ["Al", 0.1612, 0.9534, 0.7593], ["Al", 0.6136, 0.0432, 0.142], ["O", 0.7903, 0.751, 0.4516], ["O", 0.4538, 0.4062, 0.1172], ["O", 0.2394, 0.6981, 0.9754], ["O", 0.602, 0.915, 0.4269], ["O", 0.7439, 0.1429, 0.105], ["O", 0.698, 0.5344, 0.4128], ["O", 0.4199, 0.2739, 0.8717], ["O", 0.1188, 0.9433, 0.9047], ["O", 0.0684, 0.2926, 0.9668], ["O", 0.5702, 0.5753, 0.6554], ["O", 0.277, 0.4453, 0.9953], ["O", 0.0821, 0.6182, 0.5984], ["O", 0.0457, 0.5422, 0.04], ["Mg", 0.0842, 0.6319, 0.4205], ["Al", 0.7698, 0.3754, 0.8538], ["O", 0.9336, 0.3594, 0.1922], ["Al", 0.1763, 0.8434, 0.0081], ["Al", 0.6731, 0.2373, 0.3492], ["Al", 0.4382, 0.4093, 0.9538], ["O", 0.8243, 0.2253, 0.38], ["O", 0.3553, 0.2869, 0.3921], ["O", 0.1315, 0.5292, 0.798], ["Al", 0.3395, 0.8116, 0.7037], ["Al", 0.305, 0.4457, 0.4139], ["O", 0.6783, 0.5487, 0.1002], ["O", 0.005, 0.1386, 0.8251], ["O", 0.2026, 0.4209, 0.5355], ["O", 0.3226, 0.8192, 0.3543], ["O", 0.2719, 0.4755, 0.2572], ["O", 0.1104, 0.9717, 0.2904], ["O", 0.5093, 0.9276, 0.2028], ["O", 0.4724, 0.5523, 0.9032], ["O", 0.9673, 0.0562, 0.0647], ["Al", 0.6808, 0.6439, 0.9672], ["Al", 0.5553, 0.1991, 0.9321], ["O", 0.6981, 0.7399, 0.804], ["O", 0.8529, 0.9531, 0.8605], ["Al", 0.2833, 0.6397, 0.2582], ["O", 0.6026, 0.3427, 0.9754], ["Al", 0.5367, 0.9557, 0.5634], ["O", 0.9203, 0.3916, 0.7894], ["Al", 0.3309, 0.0971, 0.0879], ["Al", 0.5676, 0.5446, 0.4979], ["Al", 0.2117, 0.5363, 0.6546], ["Al", 0.0839, 0.1155, 0.9649], ["O", 0.1843, 0.8046, 0.713], ["O", 0.4381, 0.0539, 0.4854], ["O", 0.8108, 0.7367, 0.9989], ["O", 0.585, 0.0373, 0.6778], ["O", 0.4909, 0.1109, 0.051], ["Al", 0.9808, 0.3944, 0.0445], ["O", 0.8795, 0.8871, 0.2542], ["Al", 0.002, 0.9482, 0.1775], ["O", 0.8194, 0.1074, 0.6553], ["Al", 0.2525, 0.197, 0.3187], ["Al", 0.4635, 0.2919, 0.5051], ["Mg", 0.0834, 0.9891, 0.4762]]}, "structure_after_r2scan": {"lattice_angstrom": [[11.357, -0.102, 0.12], [-0.102, 11.059, 0.084], [0.12, 0.084, 11.314]], "sites_fractional": [["Al", 0.5262, 0.7825, 0.1558], ["O", 0.3369, 0.4624, 0.7472], ["O", 0.168, 0.2779, 0.7189], ["O", 0.4184, 0.8486, 0.5699], ["Al", 0.411, 0.6964, 0.9691], ["O", 0.0239, 0.8028, 0.4833], ["O", 0.816, 0.5723, 0.6277], ["Al", 0.4345, 0.5947, 0.744], ["Mg", 0.959, 0.547, 0.7283], ["Mg", 0.7427, 0.5512, 0.2414], ["Al", 0.8351, 0.7935, 0.8541], ["O", 0.9437, 0.733, 0.7609], ["O", 0.8425, 0.3653, 0.0064], ["Al", 0.138, 0.2665, 0.5399], ["O", 0.5538, 0.7553, 0.0058], ["Al", 0.4906, 0.0201, 0.3401], ["O", 0.4106, 0.7457, 0.8135], ["O", 0.5932, 0.1288, 0.2794], ["O", 0.8733, 0.6587, 0.2011], ["O", 0.0517, 0.8152, 0.0972], ["O", 0.9455, 0.5189, 0.4082], ["Al", 0.2602, 0.9253, 0.2593], ["O", 0.3382, 0.0538, 0.3028], ["Al", 0.8016, 0.0357, 0.9939], ["O", 0.722, 0.9314, 0.0907], ["Al", 0.7915, 0.794, 0.1497], ["O", 0.5197, 0.6819, 0.4375], ["O", 0.0356, 0.9599, 0.6646], ["Al", 0.1715, 0.5567, 0.9441], ["O", 0.3876, 0.2327, 0.6353], ["Al", 0.7039, 0.6066, 0.7256], ["Al", 0.873, 0.1515, 0.5109], ["O", 0.6567, 0.7442, 0.2375], ["Al", 0.8133, 0.283, 0.14], ["Al", 0.3336, 0.0893, 0.5942], ["O", 0.4455, 0.4485, 0.4943], ["Al", 0.3196, 0.3023, 0.7558], ["Al", 0.3048, 0.379, 0.1422], ["O", 0.6643, 0.2735, 0.7738], ["O", 0.393, 0.6902, 0.1468], ["Al", 0.6879, 0.1221, 0.7377], ["Al", 0.8268, 0.5856, 0.4764], ["Al", 0.0187, 0.6628, 0.1529], ["O", 0.3314, 0.6514, 0.629], ["O", 0.1318, 0.2687, 0.3716], ["Al", 0.0452, 0.7668, 0.6426], ["O", 0.2403, 0.1361, 0.9511], ["Al", 0.6431, 0.7718, 0.3903], ["O", 0.6104, 0.2776, 0.4817], ["Al", 0.6036, 0.4089, 0.1045], ["O", 0.277, 0.2235, 0.1649], ["O", 0.686, 0.0919, 0.8956], ["O", 0.9857, 0.2504, 0.5493], ["O", 0.9113, 0.0091, 0.4587], ["Mg", 0.9712, 0.3419, 0.3672], ["O", 0.7213, 0.5261, 0.8581], ["Al", 0.0364, 0.2993, 0.8074], ["O", 0.2017, 0.1125, 0.5223], ["Al", 0.3718, 0.7245, 0.4765], ["O", 0.6938, 0.3556, 0.2238], ["O", 0.28, 0.6068, 0.4196], ["O", 0.274, 0.9407, 0.1002], ["Al", 0.896, 0.8618, 0.4102], ["O", 0.1299, 0.6597, 0.2548], ["Al", 0.9262, 0.0348, 0.746], ["O", 0.3059, 0.989, 0.7137], ["Al", 0.1596, 0.9528, 0.7576], ["Al", 0.6147, 0.0504, 0.1375], ["O", 0.7865, 0.7502, 0.4483], ["O", 0.4533, 0.39, 0.0997], ["O", 0.2417, 0.7036, 0.9716], ["O", 0.6002, 0.9188, 0.4246], ["O", 0.7514, 0.1461, 0.1041], ["O", 0.6943, 0.5347, 0.4133], ["O", 0.4268, 0.281, 0.8696], ["O", 0.1235, 0.9462, 0.9049], ["O", 0.0695, 0.2952, 0.9635], ["O", 0.5686, 0.5769, 0.6568], ["O", 0.2713, 0.4493, 0.0018], ["O", 0.0828, 0.6133, 0.6037], ["O", 0.048, 0.5454, 0.0454], ["Mg", 0.0873, 0.6243, 0.4271], ["Al", 0.761, 0.3708, 0.8669], ["O", 0.9484, 0.3398, 0.1931], ["Al", 0.1794, 0.8478, 0.0093], ["Al", 0.6751, 0.2456, 0.3497], ["Al", 0.4192, 0.4177, 0.9461], ["O", 0.8221, 0.2269, 0.3838], ["O", 0.3591, 0.2846, 0.3909], ["O", 0.1235, 0.5215, 0.8036], ["Al", 0.3352, 0.8135, 0.6994], ["Al", 0.3071, 0.4425, 0.416], ["O", 0.6548, 0.5551, 0.0936], ["O", 0.0037, 0.1401, 0.826], ["O", 0.205, 0.418, 0.5397], ["O", 0.3185, 0.8057, 0.341], ["O", 0.2872, 0.4757, 0.2579], ["O", 0.1137, 0.9719, 0.2899], ["O", 0.5113, 0.932, 0.2046], ["O", 0.4738, 0.5593, 0.9026], ["O", 0.9743, 0.0554, 0.0642], ["Al", 0.6714, 0.649, 0.9601], ["Al", 0.5675, 0.2054, 0.9156], ["O", 0.6977, 0.7405, 0.8038], ["O", 0.8597, 0.9505, 0.8643], ["Al", 0.2841, 0.6457, 0.2618], ["O", 0.6308, 0.3339, 0.9767], ["Al", 0.5359, 0.9571, 0.5616], ["O", 0.9084, 0.3819, 0.7861], ["Al", 0.3343, 0.1043, 0.0633], ["Al", 0.5656, 0.5424, 0.5015], ["Al", 0.2091, 0.5319, 0.6601], ["Al", 0.0869, 0.1193, 0.9601], ["O", 0.1812, 0.803, 0.7103], ["O", 0.4514, 0.071, 0.4913], ["O", 0.8052, 0.7355, 0.9989], ["O", 0.5895, 0.0204, 0.6825], ["O", 0.4945, 0.1142, 0.0402], ["Al", 0.9886, 0.3936, 0.0503], ["O", 0.8833, 0.8842, 0.2539], ["Al", 0.0067, 0.9496, 0.1788], ["O", 0.8206, 0.1029, 0.6573], ["Al", 0.2562, 0.1911, 0.3219], ["Al", 0.4637, 0.2862, 0.5045], ["Mg", 0.0814, 0.9904, 0.4765]]}, "run_times": ["r²SCAN and HSE06 on the channel's crystal in our DFT code (4 atoms): 11 s on 16 vCPUs (Intel Xeon).", "melt and quench of the insulator on the channel with PET-MAD, 10 runs (307 atoms): 733 to 1,926 s each on 16 vCPUs (AMD EPYC, Intel Xeon).", "r²SCAN relaxation of the stack in our DFT code, 10 runs (397 atoms): 263 to 582 s each on 16 vCPUs (AMD EPYC, Intel Xeon).", "melt, quench and vibrations of the glass with PET-MAD, on its energy's gradient, 6 runs (125 atoms): 2,507 to 2,859 s each on 4 vCPUs (Intel Xeon).", "r²SCAN relaxation of the glass in our DFT code, 6 runs (125 atoms): 58 to 301 s each on 16 vCPUs (AMD EPYC, Intel Xeon).", "levels of the glass in our DFT code, once with HSE06 and twice with dielectric-dependent PBE0, 6 runs (125 atoms): 125 to 426 s each on 16 vCPUs (AMD EPYC, Intel Xeon)."]}